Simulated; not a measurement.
{"formula": "AgBi2IrO8", "space_group": "Cmmm", "property": "magnetic moments under pressure", "method": {"name": "r²SCAN, from cells of slightly less and more volume with the shape and atoms relaxed, at 0 K", "program": "dft", "known_error": "In our tests of r²SCAN on three strongly magnetic metals, the net moment's fall with pressure was within 12% of the measured one in two of them, but three times too small in YFe₂, and in 29 crystals whose d ln m/d ln V was 1 or more, another meta-GGA found no magnetic order in half, and typically differed by a factor of two in the rest."}, "notes": ["The values leave out spin–orbit coupling.", "The remaining notes are on the crystal's structure and ground state.", "Without a U, r²SCAN can turn an insulating oxide or halide with moments into a metal.", "The magnetic orders were compared without spin–orbit coupling, which is strong on Ir, and can change which is lowest.", "r²SCAN can give a metal moments that are too large, or that the real one lacks, and can choose the wrong order."], "values": {"log_moment_slope_with_log_volume": 1.78, "hydrostatic_bulk_modulus_GPa": 131}, "structure": {"cell": {"a": 6.686, "b": 6.83, "c": 6.978}, "sites": [["Ag", "2a", 0, 0, 0], ["Bi", "4l", 0, 0.5, 0.251], ["Ir", "2d", 0, 0, 0.5], ["O", "4g", 0.3037, 0, 0], ["O", "4h", 0.2876, 0, 0.5], ["O", "8n", 0, 0.182, 0.2853]], "relaxed_in": "r²SCAN", "starting_structure": "a calculated one from the Alexandria database"}, "ground_state": {"method": "r²SCAN", "program": "dft", "energy_above_hull_meV_per_atom": 66, "magnetic_order": "antiferromagnetic"}, "notes_on_the_results": {"notes": ["With 2% less and more volume (steps of 0.02 in ln V), and the shape and atoms relaxed, in the same magnetic order, the pressure changes by +2.73 and −2.50 GPa, which is a bulk modulus of 131 GPa. Each 1% of volume changes a by 0.36%, b by 0.47% and c by 0.17%.", "The integral of the spin density's size, which is 0.15 μB per atom, changes by −3.97% when squeezed and by +3.14% when stretched, so d ln m/d ln V is 1.78.", "The remaining notes are on the crystal's structure and ground state.", "The crystal's relaxation began in space group P2/m with 12 atoms in the primitive cell, and ended within 0.03 Å of the higher symmetry of space group Cmmm."]}, "run_times": {"this_property": ["r²SCAN relaxation in a fixed cell, 7 runs (24 atoms, 288 k-points, spin-polarised): from 90 s (2 steps) to 2.8 min (5 steps) on 16 vCPUs (AMD EPYC), summing to 15 min."]}}